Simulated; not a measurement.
{"formula": "NbCoNi2", "space_group": "P4/mmm", "property": "Bader charges", "method": {"name": "r²SCAN, with Bader's analysis of the density", "program": "our DFT code", "known_error": "In our tests on over 100 crystals, our DFT code's and VASP's mean charges of an element differed by 0.01 e in the median, and by about 0.3 e at most, in perchlorates, where our DFT code's match a calculation with all the electrons."}, "notes": ["A Bader charge is not an oxidation state: in a salt it's usually smaller, and in an alloy it also counts how the atoms share the space.", "Our own script averages the atoms' charges, and gives any maximum of the density on a bond between two like atoms of a non-metal or metalloid to those atoms.", "Electrons between the atoms, as in an electride, count as an atom's unless the density has a maximum there.", "The remaining notes are on the crystal's structure and ground state.", "r²SCAN puts the magnetic metals Cr, Fe and Co too low in energy beside many of their compounds, so one that has been made can seem unstable, most of all where that element is among its competing phases."], "structure": {"cell": {"a": 3.565, "c": 3.746}, "sites": [["Nb", "1a", 0, 0, 0], ["Co", "1c", 0.5, 0.5, 0], ["Ni", "2e", 0, 0.5, 0.5]], "relaxed_in": "r²SCAN", "starting_structure": "a calculated one from the Alexandria database"}, "values": {"mean_charges_e": {"Nb": 1.24, "Co": -0.4, "Ni": -0.42}, "mean_basin_volumes_Å3": {"Nb": 12.1, "Co": 11.8, "Ni": 11.8}}, "ground_state": {"method": "r²SCAN", "program": "our DFT code", "energy_above_hull_meV_per_atom": 50, "magnetic_order": "none"}, "notes_on_the_results": {"notes": ["The remaining notes are on the crystal's structure and ground state.", "Another structure of this formula, one built by analogy with a form of TaCoNi₂, in space group Amm2, lies 36 meV per atom below the crystal."]}, "run_times": {"this_property": ["Our DFT code, r²SCAN single point with Bader charges (4 atoms, 4,356 k-points): 32 s on 4 vCPUs (Intel Xeon)."]}}